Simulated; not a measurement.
{"formula": "Cs4CdBi2", "space_group": "R-3m", "property": "effective masses", "method": {"name": "r²SCAN+rVV10 without spin–orbit coupling or phonons, as the bare bands' conductivity masses, averaged over each edge's carriers at 300 K", "program": "The DFT code and BoltzTraP2 26.3.1", "known_error": "Without spin–orbit coupling, masses in compounds of Tl, Pb, Bi, Po or At can be far off, and in our tests on two lead chalcogenides were about four times the measured ones or more."}, "notes": ["A carrier's mass is the harmonic mean over directions.", "The distance to the next band is the least at one k-point, among the states within 0.1 eV of the edge.", "Spin–orbit coupling on its heavy atoms can change the masses markedly.", "Coordinates of k are in the reciprocal axes of the conventional cell.", "The remaining notes are on the crystal's structure and ground state.", "Without spin–orbit coupling, the gap in r²SCAN+rVV10 of a compound of Pb, Bi or Po can be far wider than the real one, as it is in PbTe and Bi₂Te₃.", "With spin–orbit coupling a gap in r²SCAN+rVV10 is usually too narrow, so it needn't be nearer the real one than the gap without."], "caution": "Some of these results are doubtful; see the notes after them.", "structure": {"cell": {"a": 6.586, "c": 31.517}, "sites": [["Cs", "6c", 0, 0, 0.2078], ["Cs", "6c", 0, 0, 0.3763], ["Cd", "3a", 0, 0, 0], ["Bi", "6c", 0, 0, 0.0865]], "relaxed_in": "r²SCAN+rVV10", "starting_structure": "a calculated one from the Open Quantum Materials Database"}, "values": {"electron_mass_mₑ": 0.26, "electron_masses_by_direction_mₑ": {"in the ab plane": 0.27, "along c": 0.25}, "electron_density_of_states_mass_mₑ": 0.25, "effective_density_of_conduction_states_at_300_K_per_cm3": 3.2e+18, "conduction_bottom_at": "Γ", "distance_to_the_next_conduction_band_eV": 1.11, "hole_mass_mₑ": 1.6, "hole_masses_by_direction_mₑ": {"in the ab plane": 1.5, "along c": 1.7}, "hole_density_of_states_mass_mₑ": 3.1, "effective_density_of_valence_states_at_300_K_per_cm3": 1.3e+20, "valence_top_at": "zone-boundary point k = (0.5, 0, 0.5)", "distance_to_the_next_valence_band_eV": 0.23}, "ground_state": {"method": "r²SCAN+rVV10", "program": "dft", "energy_above_hull_meV_per_atom": 0, "magnetic_order": "none"}, "notes_on_the_results": {"notes": ["With spin–orbit coupling the valence top is at Γ, so the holes' masses may differ from these."]}, "run_times": {"this_property": ["r²SCAN+rVV10 single point with band energies, 2 runs (7 atoms, 64 k-points): 11 s (bands at 28 k-points) and 13 s (bands at 22 k-points) on 4 vCPUs (Intel Xeon).", "r²SCAN+rVV10 single point with band energies, 4 runs (7 atoms, 64 k-points): from 14 s (bands at 320 k-points) to 31 s (bands at 177 k-points) on 16 vCPUs (Intel Xeon), summing to 79 s.", "BoltzTraP2, band interpolation and Boltzmann transport (7 atoms, 4 bands, 283 irreducible k-points): 11 s on 4 vCPUs (Intel Xeon).", "Together these used 23 vCPU-minutes."]}}